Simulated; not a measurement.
{"formula": "CaMg2CuAu4", "space_group": "R-3m", "property": "electric field gradients and quadrupole couplings", "method": {"name": "r²SCAN", "program": "dft", "known_error": "These runs use's own PAW data, which differ from the ground state's."}, "notes": ["The gradients are for atoms at rest. Vzz is the tensor's principal value of largest size. A coupling is the size of eQVzz/h, for the isotope's tabulated quadrupole moment Q (Stone, IAEA, INDC(NDS)-0833, 2021). A site's number counts its element's sites in the structure's order.", "Spin–orbit coupling is left out, which can move the gradients at and beside Au. In our tests it moved some heavy elements' by next to nothing, and Bi's in Bi₂Se₃ by over half."], "caution": "Some of these results are doubtful; see the notes after them.", "values": {"sites": {"Ca": {"Vzz_1e21_V_per_m2": -0.45, "asymmetry": 0.0, "isotope": "43Ca", "quadrupole_coupling_size_MHz": 0.443, "highest_NQR_line_MHz": 0.095}, "Mg": {"Vzz_1e21_V_per_m2": 1.47, "asymmetry": 0.0, "isotope": "25Mg", "quadrupole_coupling_size_MHz": 7.08, "highest_NQR_line_MHz": 2.12}, "Cu": {"Vzz_1e21_V_per_m2": -0.26, "asymmetry": 0.0, "isotope": "63Cu", "quadrupole_coupling_size_MHz": 1.4, "highest_NQR_line_MHz": 0.698}, "Au1": {"Vzz_1e21_V_per_m2": 9.86, "asymmetry": 0.0, "Vzz_axis": "along c (towards a neighbouring Mg)", "isotope": "197Au", "quadrupole_coupling_size_MHz": 130, "highest_NQR_line_MHz": 65.2}, "Au2": {"Vzz_1e21_V_per_m2": -4.33, "asymmetry": 0.0, "Vzz_axis": "along c (towards a neighbouring Cu)", "isotope": "197Au", "quadrupole_coupling_size_MHz": 57.3, "highest_NQR_line_MHz": 28.6}}}, "structure": {"cell": {"a": 4.537, "c": 25.484}, "sites": [["Ca", "3a", 0, 0, 0], ["Mg", "6c", 0, 0, 0.2383], ["Cu", "3b", 0, 0, 0.5], ["Au", "6c", 0, 0, 0.1296], ["Au", "6c", 0, 0, 0.3981]], "relaxed_in": "r²SCAN", "starting_structure": "a calculated one from the Alexandria database"}, "ground_state": {"method": "r²SCAN", "program": "dft", "energy_above_hull_meV_per_atom": 89, "magnetic_order": "none"}, "notes_on_the_results": {"notes": ["By Löwdin's projections in the DFT code, Au1's d orbitals hold 9.80 electrons, and dxy + dx²−y² − (dxz + dyz)/2 − dz² is 0.00, with z along the axis of Vzz; Au2's d orbitals hold 9.78 electrons, and dxy + dx²−y² − (dxz + dyz)/2 − dz² is −0.01, with z along the axis of Vzz. These counts move charge from anions to cations, so they compare only between sites with like neighbours, and to about 0.03 electron. A positive imbalance makes Vzz more positive, but uneven p orbitals, which aren't counted, often outweigh it.", "The gradient at Au1 and Au2 is less sure than the known error says. Those of linear gold(I) were 11 to 38% too small, and those of square-planar gold(III) up to 1.9 mm/s off, most of all where the measured one is near zero.", "At Ca, Mg and Cu, a coarser mesh of k-points may change the gradient by up to a quarter, or by 0.04 × 10²¹ V/m² where it is small."]}, "run_times": {"this_property": ["r²SCAN single point with electric field gradients (8 atoms, 2,916 k-points): 64 s on 4 vCPUs (Intel Xeon).", "r²SCAN single point with electric field gradients on a coarser k-mesh as a check (8 atoms, 1,372 k-points): 79 s on 4 vCPUs (Intel Xeon).", "r²SCAN single point (8 atoms, 722 k-points): 29 s on 4 vCPUs (AMD EPYC).", "Together these used 11 vCPU-minutes."]}}